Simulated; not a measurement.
{"formula": "Bi2CuSbO6", "space_group": "P2_1/c", "property": "point defect", "of": {"defect": "Cu vacancy"}, "method": {"name": "r²SCAN supercell at one k-point, searched from several starting structures in PBEsol, corrected for its size, and set against HSE06's band edges", "program": "VASP 6.6.1, with our DFT code for the band edges and the permittivity, and pydefect 0.10.1 for the correction"}, "notes": ["Charges from +1 to −1 were calculated, in a supercell of 80 atoms whose images lie 11.1 Å apart. There, at one mean-value k-point, away from Γ, VASP relaxed six defect structures with PBEsol, and then, with r²SCAN, the best at each charge that the defect held. A relaxation stops, often at its first step in the second functional, once it is predicted to gain under 4 meV more in the first or 8 meV in the second, and that gain is counted. One that runs out of steps may have up to 50 meV left. The size correction (after Kumagai and Oba) uses a static permittivity of 26 to 196 by axis.", "The band edges are HSE06's, by our DFT code, 2.9 eV apart. Aligned by the mean electrostatic potential, HSE06's valence-band top lies 0.93 eV below r²SCAN's, and its conduction-band bottom 0.17 eV above r²SCAN's, whose gap is 1.78 eV with the supercell's settings. These values leave out spin–orbit coupling, which narrows the ground state's gap by 0.37 eV. Unless it is said below, a deep level stays put while those edges move, so its depth changes by that edge's shift.", "The remaining notes are on the crystal's structure and ground state.", "r²SCAN binds monovalent Cu in oxides too weakly against divalent Cu and the metal, by about 0.1 eV for each Cu atom in our test against measurement. So it makes Cu₂O unstable against CuO and Cu, though the real one is stable.", "r²SCAN puts Cu's and Ag's filled d levels too high, so such a compound's gap is typically 0.8 to 1.5 eV too narrow, and can close.", "With spin–orbit coupling a gap in r²SCAN is usually too narrow, so it needn't be nearer the real one than the gap without."], "caution": "Some of these results are doubtful; see the notes after them.", "structure": {"cell": {"a": 5.828, "b": 6.482, "c": 9.003, "beta": 126.53}, "sites": [["Bi", "4e", 0.257, 0.0576, 0.756], ["Cu", "2a", 0, 0, 0], ["Sb", "2d", 0.5, 0, 0.5], ["O", "4e", 0.1549, 0.1194, 0.4582], ["O", "4e", 0.3316, 0.7179, 0.4405], ["O", "4e", 0.362, 0.0478, 0.2347]], "relaxed_in": "r²SCAN", "starting_structure": "a calculated one from the Alexandria database"}, "values": {"stable_charges": null, "transition_levels": null, "formation_energy_with_fermi_level_at_valence_band_top_eV": null, "formation_energy_with_fermi_level_in_mid_gap_eV": null}, "ground_state": {"method": "r²SCAN", "program": "our DFT code", "energy_above_hull_meV_per_atom": 99, "magnetic_order": "none"}, "notes_on_the_results": {"notes": ["The defect's levels aren't settled, since at a charge of +1 the whole cell rearranged. Started from the same rearrangement, the perfect supercell gains nothing that matters in PBEsol, so the rearrangement is the defect's own, and reaches too far for this cell.", "The study goes on without counting those runs of the defect, so none of the numbers below is settled. That leaves no calculated state at a charge of +1, though one there may be stable. It may lie far lower, so any formation energy below may be far too high, and any charge beyond those that were calculated is a guess. As the Fermi level rises through the gap, the defect's charge goes from 0 to −1. (0/−1) lies 0.60 eV above the valence-band top and 2.27 eV below the conduction-band bottom: its hole traps itself on a single Cu (one with 2 O neighbours). That comes from the closed shell's own orbital, counted from the band edge, which avoids the self-interaction that spreads such a carrier. This level moves with that edge, so HSE06's shift is no part of its depth.", "At a charge of −1, its 2 nearest O (at first 1.92 Å away) move about 0.2 Å outwards. At a charge of 0 the defect has the trapped hole. 80% of its orbital is on one Cu. The Cu's 2 bonds to O, of 1.93 Å, hardly change. Farther out, two O at 2.68 Å move most, by 0.18 Å inwards.", "Formation energy, not settled: −0.49 eV with the Fermi level in mid-gap (0.34 eV at the valence-band top and −1.93 eV at the conduction-band bottom), under the conditions of growth that favour the defect most, with a chemical potential, counted from the element at 0 K, of 0.00 eV for Cu, in equilibrium with elemental Cu. Where the energy is below zero, the defect would form until it had moved the Fermi level. These energies put the crystal 99 meV per atom above its competing phases of other formulas, so it is taken as level with them, which narrows the chemical potentials' range or fixes them.", "At a charge of 0 the defect can capture an electron from the conduction-band bottom, which frees 2.27 eV. Its luminescence isn't settled, since its levels aren't, so these numbers are only for information. The atoms then move, by 3.6 amu^½ Å in mass-weighted distance, and give 0.54 eV to phonons, so the emission peaks at 1.73 eV. Of that relaxation, 0.24 eV is the correction for the cell's size, mostly for the ions' polarisation beyond it. The motion and its forces are only those within the cell. By the forces that set off that motion, the phonons' mean energy is 43 meV, and so the Huang–Rhys factor is 13. That makes the band 0.36 eV wide at half its height in the cold, and 0.43 eV at 300 K. The two states' parabolas cross 1.4 eV up, which is the classical barrier to capture without light. Any error in HSE06's gap passes into these energies.", "At a charge of +1 at least one starting structure didn't settle, or rearranged the whole cell, and is left out.", "These further numbers aren't settled. A state at a charge of +1 isn't counted, since the whole cell rearranged. If it is counted, then by r²SCAN's own states, at +1 and −1, without the trapped one, the uncounted state at a charge of +1 misses being stable by 2.84 eV."], "on_the_method": {"known_error": "This sort of defect wasn't checked systematically, but donors' levels deeper than 0.1 eV were 0.4 eV from measured ones on average, and anion vacancies' 0.6 eV; formation energies were 0.5 eV off for Schottky and Frenkel pairs, nearly all in halides, and a like calculation of neutral oxygen vacancies was 0.8 eV off."}}, "run_times": {"this_property": ["Our DFT code, r²SCAN single point (20 atoms, 36 k-points): 15 s on 4 vCPUs (AMD EPYC).", "Our DFT code, HSE06 single point with band energies (20 atoms, 36 k-points, bands at 4 k-points): 81 s on 16 vCPUs (AMD EPYC).", "Our DFT code, r²SCAN single point with band energies (20 atoms, 80 k-points, bands at 4 k-points): 35 s on 4 vCPUs (Intel Xeon).", "Our DFT code, r²SCAN DFPT Γ-point phonons, permittivity and Born charges with their ground state (20 atoms, 54 k-points, further k-points of its own for the field's response): 2.1 min on 16 vCPUs (Intel Xeon).", "Our DFT code, r²SCAN DFPT Γ-point phonons with their ground state (20 atoms, 224 k-points): 2.3 min on 16 vCPUs (AMD EPYC).", "pydefect, finite-size charge corrections, 9 runs: 2 to 4 s each on 4 vCPUs, summing to 29 s.", "Its runs, timed or not, include those on the perfect crystal, and any on an element, but not those behind its hull of competing phases."]}}